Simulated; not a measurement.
{"formula": "CrNbVO6", "space_group": "P4_2nm", "property": "electric field gradients and quadrupole couplings", "method": {"name": "r²SCAN+U (U = 1 eV on Cr and 1 eV on V)", "program": "dft", "known_error": "In our tests on 74 crystals, none a known magnet or with a U, 83 quadrupole couplings lay typically 10% from the measured ones, but small ones can be far off, and in four salts with nearly degenerate d orbitals Fe's Mössbauer splittings were mostly 1.6 to 3 times too large."}, "notes": ["The gradients are for atoms at rest. Vzz is the tensor's principal value of largest size. A coupling is the size of eQVzz/h, for the isotope's tabulated quadrupole moment Q (Stone, IAEA, INDC(NDS)-0833, 2021). A site's number counts its element's sites in the structure's order.", "The gradients are those of the magnetic state, whose order, uneven filling of the orbitals or slight distortion can give a site a gradient or an asymmetry that the structure's symmetry forbids. Where it makes a site's atoms differ, the largest is given. An NQR line leaves out the hyperfine field of that order, which would split it.", "The remaining notes are on the crystal's structure and ground state.", "In our tests on oxides, the gap in r²SCAN with a U missed measured ones by 0.5 eV on average, and was about as often too wide as too narrow.", "r²SCAN+U can choose the wrong magnetic order, or give one to a crystal that really has none."], "caution": "Some of these results are doubtful; see the notes after them.", "structure": {"cell": {"a": 4.583, "c": 8.994}, "sites": [["Cr", "2a", 0, 0, 0], ["Nb", "2a", 0, 0, 0.3363], ["V", "2a", 0, 0, 0.6684], ["O", "4c", 0.1927, 0.1927, 0.8305], ["O", "4c", 0.1971, 0.1971, 0.4987], ["O", "4c", 0.2053, 0.2053, 0.1662]], "relaxed_in": "r²SCAN+U (U = 1 eV on Cr and 1 eV on V)", "starting_structure": "a calculated one from the Alexandria database"}, "values": {"sites": {"Cr": {"Vzz_1e21_V_per_m2": -1.18, "asymmetry": 0.96, "isotope": "53Cr", "quadrupole_coupling_size_MHz": 4.27, "highest_NQR_line_MHz": 2.44}, "Nb": {"Vzz_1e21_V_per_m2": 4.87, "asymmetry": 0.24, "Vzz_axis": "at right angles to c", "isotope": "93Nb", "quadrupole_coupling_size_MHz": 37.7, "highest_NQR_line_MHz": 6.25}, "V": {"Vzz_1e21_V_per_m2": 7.61, "asymmetry": 0.02, "isotope": "51V", "quadrupole_coupling_size_MHz": 9.57, "highest_NQR_line_MHz": 2.05}, "O1": {"Vzz_1e21_V_per_m2": -2.96, "asymmetry": 0.27, "isotope": "17O", "quadrupole_coupling_size_MHz": 1.83, "highest_NQR_line_MHz": 0.542}, "O2": {"Vzz_1e21_V_per_m2": 3.81, "asymmetry": 0.41, "isotope": "17O", "quadrupole_coupling_size_MHz": 2.36, "highest_NQR_line_MHz": 0.685}, "O3": {"Vzz_1e21_V_per_m2": 4.18, "asymmetry": 0.75, "isotope": "17O", "quadrupole_coupling_size_MHz": 2.59, "highest_NQR_line_MHz": 0.713}}}, "ground_state": {"method": "r²SCAN+U", "program": "dft", "energy_above_hull_meV_per_atom": 9, "magnetic_order": "ferromagnetic"}, "notes_on_the_results": {"notes": ["By Löwdin's projections, Nb's d orbitals hold 2.98 electrons, and dxy + dx²−y² − (dxz + dyz)/2 − dz² is +0.05, with z along the axis of Vzz. These counts move charge from anions to cations, so they compare only between sites with like neighbours, and to about 0.03 electron. A positive imbalance makes Vzz more positive, but uneven p orbitals, which aren't counted, often outweigh it.", "Where the asymmetry is near 1, Vzz's sign and axis say little.", "The remaining notes are on the crystal's structure and ground state.", "The electrons with a U may settle in several states, and this is the lowest that a search found in this cell."]}, "run_times": {"this_property": ["r²SCAN+U single point with electric field gradients (18 atoms, 192 k-points, spin-polarised): 60 s on 4 vCPUs (AMD EPYC).", "r²SCAN+U single point (18 atoms, 192 k-points, spin-polarised): 67 s on 4 vCPUs (AMD EPYC).", "Together these used 8.5 vCPU-minutes."]}}